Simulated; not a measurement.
{"formula": "Cu2MgSiS4", "space_group": "Pmn2_1", "property": "relaxed structure and ground state", "method": {"name": "r²SCAN", "program": "ABINIT 10.8.3", "in_general": "The crystal is relaxed with density functional theory in ABINIT, a plane-wave PAW code, using r²SCAN, a meta-GGA functional, with spin. DFT starts from a learned potential's guess (PET-MAD or PET-OMat) where that lies near the starting structure, and from the starting structure too where the guess goes far. A few collinear magnetic orders are tried wherever a moment survives, and the relaxation keeps the starting symmetry unless such an order lowers it. All this is at 0 K, for perfectly ordered crystals, without zero-point energy, spin–orbit coupling, a Hubbard U or long-range dispersion forces. ABINIT's PAW files are the JTH set, which was made with PBE."}, "structure": {"cell": {"a": 7.551, "b": 6.407, "c": 6.173}, "sites": [["Cu", "4b", 0.2481, 0.1766, 0], ["Mg", "2a", 0, 0.3433, 0.4905], ["Si", "2a", 0, 0.6781, 0.9922], ["S", "2a", 0, 0.3589, 0.8898], ["S", "2a", 0, 0.6949, 0.3388], ["S", "4b", 0.2281, 0.8376, 0.8695]], "relaxed_in": "r²SCAN", "starting_structure": "a measured one from the Crystallography Open Database", "before_relaxation": {"space_group": "Pmn2_1", "cell": {"a": 7.563, "b": 6.448, "c": 6.179}, "sites": [["Cu", "4b", 0.2474, 0.1775, 0], ["Mg", "2a", 0, 0.3456, 0.4927], ["Si", "2a", 0, 0.6773, 0.9934], ["S", "2a", 0, 0.3632, 0.8857], ["S", "2a", 0, 0.6917, 0.3361], ["S", "4b", 0.2286, 0.8357, 0.8725]]}}, "values": {"volume_Å3_per_atom": 18.67, "density_g_per_cm3": 3.42, "formation_energy_eV_per_atom": -0.851, "band_gap_eV": 2.18, "least_direct_gap_eV": 2.18, "magnetic_order": "none"}, "measured": ["Measured at an unlisted temperature: a = 7.563 Å, b = 6.448 Å and c = 6.179 Å (Liu et al., Journal of Solid State Chemistry, 2013; COD 1562593). The relaxed volume is 0.9% smaller. In the measured cell, the relaxed fractional coordinates put every atom within 0.04 Å of its measured place."], "notes_on_the_results": {"notes": ["Relaxed Cu₂MgSiS₄: space group Pmn2_1, 16 atoms in the primitive cell, 18.67 Å³ per atom, 3.42 g/cm³", "Neighbours: Cu has 4 S at 2.29 to 2.32 Å [CuS₄ tetrahedron, angles 104 to 112°]. Mg has 4 S (1 at 2.44 and 3 at 2.47 Å) [MgS₄ tetrahedron]. Si has 4 S at 2.14 Å [SiS₄ tetrahedron]. S1 has 1 Si at 2.14 Å, 2 Cu at 2.31 Å and 1 Mg at 2.47 Å. S2 has 1 Si at 2.14 Å, 2 Cu at 2.30 Å and 1 Mg at 2.44 Å. S3 has 1 Si at 2.14 Å, 2 Cu at 2.29 and 2.32 Å and 1 Mg at 2.47 Å. The shortest Cu–Mg distance is 3.62 Å, Cu–Si 3.70 Å, Cu–Cu 3.75 Å and Mg–Si 3.75 Å.", "Formation energy: −0.851 eV per atom, from fcc Cu (space group Fm-3m), hcp Mg (space group P6_3/mmc), Si (space group Fd-3m) and orthorhombic S₈ (space group Fddd).", "Magnetism: no moments survive from a start with parallel spins.", "Band gap (r²SCAN): 2.18 eV, direct, at Γ."]}, "run_times": {"this_calculation": ["ABINIT, r²SCAN single point, 2 runs (16 atoms): 4.8 min (72 k-points) and 7.4 min (3×3×3 k-mesh, spin-polarised, light settings) on 16 vCPUs (AMD EPYC).", "The learned potential PET-OMat, finite-difference Hessian to precondition DFT's relaxation (16 atoms): 12 s on 4 vCPUs (AMD EPYC).", "ABINIT, r²SCAN relaxation (16 atoms, 3×3×3 k-mesh, 3 steps): 8.3 min on 16 vCPUs (AMD EPYC).", "ABINIT, r²SCAN single point with band energies (16 atoms, 36 k-points, bands at 76 k-points): 9.3 min on 16 vCPUs (AMD EPYC).", "Together these used 8.0 vCPU-hours."]}}